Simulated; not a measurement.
{"formula": "HoWO4Cl", "space_group": "C2/m", "property": "lattice thermal conductivity", "of": {"temperature_K": 600}, "method": {"name": "the phonons' Boltzmann equation by relaxation times, with three-phonon and isotope scattering, and wave-like tunnelling between branches, on forces from r²SCAN", "program": "Our DFT code and phono3py 4.13, with our own scripts for the force constants", "known_error": "In our tests near 300 K, some in PBEsol, crystals that were too anharmonic for this method or had imaginary modes came out at 0.3 to 4 times the measured value."}, "notes": ["The crystal is taken as perfectly ordered, and any mixing of its elements on one kind of site, as in a solid solution, would usually lower the conductivity, and greatly if their masses differ widely.", "The 4f levels that are held in the core, which scatter phonons in a real crystal, are left out.", "Wavevectors q are in the reciprocal axes of the conventional cell.", "Our tests of these vibrations against measurement had no crystal with a partly filled 4f shell in the core.", "The values leave out spin–orbit coupling.", "The remaining notes are on the crystal's structure and ground state.", "Ho is calculated as trivalent, with its 4f electrons held in the core, so their moment and levels are left out. Its PAW file is pslibrary's, regenerated with an added f projector that was set by agreement with VASP.", "The gap in r²SCAN is usually too narrow, but the 4f levels that are left out, above all Pr's and Tb's, can really lie inside a wide gap, and make the real one narrower still.", "The ground state's values with spin–orbit coupling are our DFT code's without it, plus the changes that VASP finds in r²SCAN, since our DFT code can't add it with our PAW files that hold 4f electrons in the core."], "caution": "Some of these results are doubtful; see the notes after them.", "values": {"conductivity_W_per_m_K": null}, "structure": {"cell": {"a": 10.225, "b": 7.21, "c": 6.825, "beta": 107.63}, "sites": [["Ho", "4i", 0.2231, 0, 0.1132], ["W", "4i", 0.3631, 0, 0.7329], ["O", "4i", 0.297, 0, 0.4638], ["O", "4i", 0.4556, 0, 0.1937], ["O", "8j", 0.201, 0.3087, 0.1556], ["Cl", "4i", 0.0095, 0, 0.7648]], "relaxed_in": "r²SCAN", "starting_structure": "a calculated one from the Materials Project"}, "ground_state": {"method": "r²SCAN", "program": "our DFT code", "energy_above_hull_meV_per_atom": 0, "magnetic_order_without_4f_moments": "none"}, "notes_on_the_results": {"notes": ["The conductivity isn't settled, since the fitted force constants give imaginary phonons, among them one of 8i cm⁻¹ at q = (2/3, 0, −1/6) (in the Brillouin zone of C2/m), moving the atoms mostly along b, with 47% of its kinetic energy on W, 28% on Ho and 23% on O, which may be the fit's error or a real instability.", "With the imaginary modes simply left out, phono3py gives 1.3 W/(m K) at 600 K, as a mean over directions, with principal values from 1.0 to 1.6. That is by relaxation times and tunnelling, and without four-phonon scattering. It may be far off, and counts as no value. In our test in DFT, five real crystals with modes of up to 110i cm⁻¹ came out at 0.3 to 1.9 times their measured conductivities.", "A separate calculation of its harmonic spectrum, by frozen waves, found no imaginary mode at its own wavevectors."]}, "run_times": {"this_property": ["Drawing of randomly displaced supercells: 2 s on 4 vCPUs (AMD EPYC).", "Our DFT code, r²SCAN single point, 56 runs: from 9 s (70 atoms, 4 k-points) to 21 s (70 atoms, 9 k-points) on 16 vCPUs (AMD EPYC), summing to 11 min.", "Our DFT code, r²SCAN single point, 48 runs: from 14 s (56 atoms, 2 k-points) to 30 s (42 atoms, 2×2×2 k-mesh) on 4 vCPUs, summing to 17 min.", "Our DFT code, r²SCAN DFPT permittivity and Born charges with their ground state (14 atoms, 48 k-points): 73 s on 16 vCPUs (AMD EPYC).", "phono3py, harmonic phonons, after a fit of force constants to given forces (14 atoms, 630 q-points): 1.7 min on 16 vCPUs (Intel Xeon).", "phono3py, phonon Boltzmann transport by relaxation times with three-phonon scattering, after a fit of force constants to given forces (14 atoms, 630 q-points): 7.2 min on 16 vCPUs (Intel Xeon).", "Together these used 6.8 vCPU-hours."]}}